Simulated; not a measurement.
{"material": "amorphous SiO₂/largely crystalline HfO₂ with an oxide layer of 75% Ge and 25% Pm", "family": "dipole layers between amorphous silica and largely crystalline hafnia", "design": {"dopant": "Ge", "codopant": "Pm", "share": 25}, "added_cations_1e14_per_cm2": {"Ge": 5.44, "Pm": 1.81}, "method": "Learned potentials made this structure. NEP89 quenched the two films, and PET-MAD relaxed them, and then, with every mass set to 25 u, melted the middle of the stack at 5000 K, held it at 3200 K for 4.5 ps, cooled it to 1400 K in 9 ps and then to 100 K, and relaxed it. r²SCAN in our DFT code at 500 eV (PAW, Γ point, dipole correction) then relaxed it for up to 12 steps, towards 0.12 eV/Å. Atoms tagged 0 stayed where the potentials put them, and those tagged 2 moved as one body. The undoped stacks' and crystalline oxides' values were calculated beforehand in our DFT code, with the same PAW files. A threshold shift is the vacuum step of a blank, which is the same stack with a layer of HfO₂, less this stack's. The learned potential is poor for open 4f shells, so it melted La in place of Pm, and only the DFT relaxation tells the two apart. There Pm is trivalent, with its 4f electrons held in the core, so their levels are left out of the gap.", "check_against_measurements": "This method missed its check: for six elements, differences between mean shifts were 0.32 V off, where 0.25 was allowed and predicting no change gives 0.44. That supports a large change's direction, and not its size. The other quantities are unchecked. No measured shift was compared for Ge. No measured shift was compared for Pm.", "limits": "There is no silicon channel, gate metal or fixed charge, and the layer was put at the interface by hand. The potentials have no explicit long-range electrostatics. PET-MAD's energies favour large dipoles more than r²SCAN's do, so it probably exaggerates differences between layers. The slab's free faces can set its gap. The melt's height is fixed by an assumed volume for each oxide, which the added thickness mostly repeats.", "note": "This is one small glass. Its step scatters from glass to glass by 0.6 to 1.2 V, depending on the layer, so only the mean of many is a prediction. A state's shares are as our DFT code divides it among the atoms, and another division would give other shares.", "caution": "Some of these results are doubtful; see the notes after them.", "zero_of_the_shifts": "The blank only adds HfO₂ to HfO₂, which should shift nothing, yet its vacuum step lies 0.26 ± 0.05 V from that of the stack with no layer, for an unknown cause. So the zero of these shifts is unsure by about that much, and those from the blank were mostly more negative than the measured ones. This layer's mean shift is negative from the blank and positive from the stack with no layer, so the calculation doesn't show which way it moves a threshold.", "threshold_shift_of_all_cells_V": {"mean": -0.128, "standard_error": 0.075, "cells": 126, "mean_from_the_stack_with_no_layer": 0.147}, "r2SCAN": {"vacuum_step_hafnia_less_silica_eV": -0.993, "slab_gap_eV": 3.646, "highest_filled_state_shares": {"O": 0.95, "Si": 0.0, "Hf": 0.05, "Ge": 0.0, "Pm": 0.0}, "lowest_empty_state_shares": {"O": 0.59, "Si": 0.02, "Hf": 0.04, "Ge": 0.33, "Pm": 0.02}, "threshold_shift_V": -0.592, "largest_force_left_eV_per_angstrom": 0.075, "dopants": {"Ge": {"effective_coordination_number": 4.15, "oxygen_bond_angstrom": 1.776, "share_of_its_oxygens_on_Si": 0.25, "share_of_its_oxygens_on_Hf": 0.55}, "Pm": {"effective_coordination_number": 4.68, "oxygen_bond_angstrom": 2.319, "share_of_its_oxygens_on_Si": 0.18, "share_of_its_oxygens_on_Hf": 0.82}}, "Si_O_Si_bridges": 44, "oxygens_on_one_Si": 8, "O_O_bonds": 0}, "structure_from_the_learned_potentials": {"cell_angstrom": [10.5, 10.5, 29.0], "elements": "O O Si O O O O Si O O O Si O O O Si O Si Si O O O O O O O Si O Si Si O O O Si O O Si O Si O Si O O O O Si O O Si O Si O O O O Si O O Si O O Si Si O O Si Si O Si Si O O O Hf O Hf O Hf Hf Hf Hf Hf O O O O O Hf O O O O O O O Hf O Hf O Hf O Hf O O Hf O Hf O Hf O O O Hf O O O O Hf O O O O O Hf O Hf Hf O O O Hf O Hf O O O O Hf O Hf O O O O O Ge Pm O O O O O O Ge Ge O O Ge Pm O O O O Ge Ge O O", "tags": "01110110011110011111010011011001010100000110011000001100011110110000110111122212122222121112121122212221112212111122212212121121121111112222212111111111111111111111111", "positions_angstrom": [[8.967, 6.445, 8.237], [9.451, 0.274, 13.337], [1.995, 1.96, 13.838], [5.187, 6.513, 9.911], [9.405, 0.626, 8.124], [10.078, 4.268, 12.864], [9.22, 4.819, 10.344], [9.169, 3.607, 6.368], [5.308, 5.463, 5.41], [4.18, 5.063, 12.091], [7.741, 8.594, 13.151], [7.695, 7.402, 12.058], [6.164, 6.771, 12.324], [7.286, 8.563, 8.001], [1.901, 3.538, 7.65], [1.394, 1.862, 10.906], [8.637, 0.032, 10.752], [1.977, 4.302, 9.056], [9.741, 10.417, 9.545], [2.838, 9.374, 9.694], [4.008, 9.13, 7.49], [3.543, 4.748, 9.226], [6.119, 5.39, 7.842], [0.86, 5.498, 8.911], [4.504, 10.18, 11.476], [7.25, 1.378, 12.723], [3.455, 10.267, 8.486], [7.395, 3.93, 12.029], [3.266, 9.124, 11.226], [6.698, 5.622, 6.29], [3.082, 10.198, 5.328], [0.584, 0.671, 10.132], [2.336, 0.606, 7.662], [8.701, 0.974, 12.088], [7.866, 4.524, 5.943], [1.096, 1.852, 12.51], [9.377, 0.523, 6.497], [7.292, 7.122, 5.935], [1.704, 3.716, 6.048], [3.676, 7.601, 5.195], [1.979, 0.696, 6.067], [1.883, 9.192, 12.104], [8.721, 6.311, 12.672], [3.804, 6.419, 7.374], [4.608, 0.813, 9.008], [4.12, 4.215, 13.522], [5.582, 2.207, 10.966], [8.884, 2.026, 6.044], [8.414, 7.812, 8.912], [9.402, 3.874, 7.954], [4.685, 5.792, 8.566], [0.396, 0.261, 5.919], [1.335, 3.334, 10.205], [2.747, 3.382, 13.794], [2.661, 4.949, 5.485], [9.754, 5.168, 8.858], [0.123, 4.007, 5.686], [9.306, 2.347, 11.428], [6.389, 2.683, 12.299], [3.756, 7.64, 11.66], [7.85, 7.589, 10.453], [7.172, 8.71, 6.367], [9.014, 3.936, 11.687], [2.986, 1.602, 10.845], [8.358, 9.813, 5.998], [4.127, 9.036, 5.874], [3.829, 6.07, 5.792], [2.122, 2.226, 5.491], [4.804, 6.422, 11.478], [4.486, 1.101, 10.612], [5.762, 9.239, 5.701], [9.708, 8.823, 9.146], [8.208, 7.63, 15.991], [7.235, 3.542, 17.595], [10.476, 7.944, 13.842], [3.91, 9.74, 22.271], [0.409, 5.859, 23.751], [2.158, 1.903, 23.374], [0.337, 8.617, 18.487], [7.406, 4.496, 22.281], [5.918, 6.215, 19.635], [2.159, 7.156, 23.379], [9.149, 5.906, 21.799], [7.411, 8.304, 23.805], [9.146, 0.655, 21.788], [0.408, 8.302, 23.801], [5.952, 8.385, 19.257], [0.408, 4.493, 22.276], [7.37, 0.12, 20.158], [7.747, 10.103, 16.005], [5.854, 2.48, 18.709], [5.661, 8.626, 21.99], [9.046, 4.671, 17.872], [2.157, 5.905, 21.795], [0.428, 4.738, 20.023], [9.047, 9.291, 14.57], [7.406, 3.051, 23.803], [7.408, 9.742, 22.271], [9.155, 3.38, 21.987], [9.287, 5.905, 19.621], [9.157, 8.626, 21.987], [0.407, 9.741, 22.272], [7.403, 0.609, 23.745], [1.216, 1.763, 15.318], [4.139, 8.604, 18.258], [0.361, 7.29, 20.007], [9.154, 1.905, 23.373], [5.656, 3.379, 21.989], [2.099, 1.005, 19.691], [5.66, 5.908, 21.797], [3.79, 10.023, 19.763], [8.978, 9.523, 18.421], [9.244, 0.736, 19.599], [0.467, 9.945, 20.165], [3.91, 0.606, 23.744], [2.16, 3.376, 21.984], [0.408, 3.049, 23.796], [7.267, 8.656, 17.704], [5.655, 0.656, 21.785], [3.909, 8.3, 23.801], [8.625, 2.124, 18.285], [2.158, 8.626, 21.987], [7.473, 4.859, 20.178], [5.66, 7.155, 23.384], [2.403, 4.846, 18.15], [4.008, 3.538, 18.718], [5.656, 1.902, 23.374], [7.467, 5.081, 16.066], [3.87, 4.747, 20.25], [0.4, 0.608, 23.744], [5.514, 0.788, 19.681], [5.392, 7.956, 16.766], [2.166, 6.164, 19.63], [7.683, 6.888, 18.683], [5.587, 4.895, 18.121], [0.404, 2.041, 19.824], [7.405, 5.859, 23.761], [9.157, 7.156, 23.383], [3.905, 3.048, 23.803], [3.908, 4.492, 22.278], [2.155, 0.653, 21.791], [2.204, 7.931, 18.176], [3.908, 5.858, 23.753], [10.163, 5.54, 15.273], [1.483, 6.225, 13.002], [10.265, 5.908, 13.531], [6.037, 6.637, 14.993], [5.39, 10.281, 14.851], [4.403, 5.209, 14.726], [3.134, 8.328, 14.355], [3.034, 10.148, 16.402], [4.002, 7.067, 19.57], [0.988, 0.205, 17.988], [8.975, 6.029, 16.5], [1.344, 0.266, 16.291], [10.06, 6.859, 17.718], [3.021, 0.701, 13.802], [1.69, 7.941, 13.33], [0.555, 3.386, 17.898], [5.3, 3.089, 13.406], [6.587, 2.299, 16.113], [0.201, 9.566, 15.826], [2.596, 2.203, 18.033], [6.318, 0.608, 16.124], [3.703, 9.947, 14.773], [3.865, 2.03, 20.16], [5.758, 10.416, 17.712]]}, "structure_after_r2SCAN": {"cell_angstrom": [10.5, 10.5, 29.0], "elements": "O O Si O O O O Si O O O Si O O O Si O Si Si O O O O O O O Si O Si Si O O O Si O O Si O Si O Si O O O O Si O O Si O Si O O O O Si O O Si O O Si Si O O Si Si O Si Si O O O Hf O Hf O Hf Hf Hf Hf Hf O O O O O Hf O O O O O O O Hf O Hf O Hf O Hf O O Hf O Hf O Hf O O O Hf O O O O Hf O O O O O Hf O Hf Hf O O O Hf O Hf O O O O Hf O Hf O O O O O Ge Pm O O O O O O Ge Ge O O Ge Pm O O O O Ge Ge O O", "tags": "01110110011110011111010011011001010100000110011000001100011110110000110111122212122222121112121122212221112212111122212212121121121111112222212111111111111111111111111", "positions_angstrom": [[8.967, 6.445, 8.237], [9.492, 0.517, 13.207], [1.906, 2.262, 13.686], [5.168, 6.594, 9.876], [9.405, 0.626, 8.124], [10.015, 4.419, 12.869], [9.206, 4.937, 10.348], [9.169, 3.607, 6.368], [5.308, 5.463, 5.41], [4.23, 5.198, 12.02], [7.749, 8.861, 13.022], [7.696, 7.589, 12.038], [6.175, 6.947, 12.361], [7.286, 8.563, 8.001], [1.901, 3.538, 7.65], [1.368, 1.909, 10.822], [8.58, 0.131, 10.692], [1.987, 4.328, 9.032], [9.721, 10.429, 9.541], [2.848, 9.393, 9.699], [4.008, 9.13, 7.49], [3.558, 4.745, 9.219], [6.119, 5.39, 7.842], [0.86, 5.498, 8.911], [4.497, 10.291, 11.494], [7.215, 1.52, 12.656], [3.455, 10.267, 8.486], [7.35, 4.077, 12.0], [3.272, 9.222, 11.238], [6.698, 5.622, 6.29], [3.082, 10.198, 5.328], [0.56, 0.682, 10.122], [2.336, 0.606, 7.662], [8.652, 1.127, 11.984], [7.866, 4.524, 5.943], [1.012, 2.084, 12.382], [9.377, 0.523, 6.497], [7.292, 7.122, 5.935], [1.704, 3.716, 6.048], [3.676, 7.601, 5.195], [1.979, 0.696, 6.067], [1.881, 9.32, 12.078], [8.779, 6.551, 12.625], [3.804, 6.419, 7.374], [4.608, 0.813, 9.008], [4.139, 4.404, 13.462], [5.534, 2.33, 10.917], [8.884, 2.026, 6.044], [8.414, 7.812, 8.912], [9.402, 3.874, 7.954], [4.685, 5.792, 8.566], [0.396, 0.261, 5.919], [1.299, 3.366, 10.132], [2.719, 3.641, 13.644], [2.661, 4.949, 5.485], [9.754, 5.168, 8.858], [0.123, 4.007, 5.686], [9.23, 2.494, 11.317], [6.342, 2.822, 12.247], [3.794, 7.763, 11.685], [7.795, 7.646, 10.423], [7.172, 8.71, 6.367], [8.97, 4.059, 11.676], [2.954, 1.64, 10.782], [8.358, 9.813, 5.998], [4.127, 9.036, 5.874], [3.829, 6.07, 5.792], [2.122, 2.226, 5.491], [4.849, 6.568, 11.459], [4.472, 1.18, 10.59], [5.762, 9.239, 5.701], [9.702, 8.829, 9.173], [8.053, 8.116, 15.774], [7.157, 4.131, 17.286], [10.485, 8.243, 13.901], [3.809, 10.556, 22.005], [0.307, 6.675, 23.485], [2.056, 2.719, 23.108], [0.202, 9.327, 18.206], [7.304, 5.312, 22.015], [5.762, 6.902, 19.36], [2.057, 7.972, 23.113], [9.047, 6.722, 21.533], [7.309, 9.12, 23.539], [9.044, 1.471, 21.522], [0.306, 9.118, 23.535], [5.838, 9.086, 18.996], [0.306, 5.309, 22.01], [7.261, 0.881, 19.896], [7.688, 10.628, 15.738], [5.722, 3.18, 18.362], [5.559, 9.442, 21.724], [8.905, 5.328, 17.702], [2.056, 6.721, 21.529], [0.322, 5.491, 19.757], [9.022, 9.597, 14.461], [7.304, 3.867, 23.537], [7.306, 10.558, 22.005], [9.053, 4.196, 21.721], [9.155, 6.642, 19.383], [9.056, 9.442, 21.721], [0.305, 10.557, 22.006], [7.301, 1.425, 23.479], [1.078, 2.198, 15.122], [4.013, 9.324, 18.018], [0.211, 8.038, 19.757], [9.052, 2.721, 23.107], [5.555, 4.195, 21.723], [2.0, 1.762, 19.419], [5.558, 6.724, 21.531], [3.694, 10.782, 19.489], [8.835, 10.202, 18.197], [9.148, 1.444, 19.34], [0.345, 10.701, 19.91], [3.808, 1.422, 23.478], [2.058, 4.192, 21.718], [0.307, 3.865, 23.53], [7.152, 9.305, 17.459], [5.554, 1.472, 21.519], [3.807, 9.116, 23.535], [8.561, 2.794, 17.98], [2.057, 9.442, 21.721], [7.339, 5.606, 19.945], [5.558, 7.971, 23.118], [2.277, 5.598, 17.903], [3.886, 4.289, 18.42], [5.554, 2.718, 23.108], [7.401, 5.616, 15.787], [3.844, 5.508, 19.958], [0.298, 1.424, 23.478], [5.409, 1.531, 19.404], [5.242, 8.613, 16.506], [2.031, 6.939, 19.361], [7.553, 7.558, 18.412], [5.479, 5.617, 17.782], [0.298, 2.787, 19.548], [7.303, 6.675, 23.495], [9.055, 7.972, 23.117], [3.803, 3.864, 23.537], [3.807, 5.308, 22.012], [2.054, 1.469, 21.525], [2.077, 8.626, 17.962], [3.806, 6.674, 23.487], [10.111, 5.842, 15.246], [1.46, 6.451, 13.037], [10.253, 6.069, 13.495], [5.832, 7.039, 14.987], [5.306, 10.865, 14.598], [4.423, 5.414, 14.65], [3.149, 8.632, 14.358], [2.982, 10.652, 16.282], [3.875, 7.823, 19.346], [0.912, 0.889, 17.773], [8.889, 6.58, 16.319], [1.274, 0.76, 16.1], [9.964, 7.513, 17.473], [2.81, 0.914, 13.697], [1.666, 8.172, 13.387], [0.454, 4.157, 17.753], [5.249, 3.211, 13.354], [6.618, 2.86, 15.799], [0.136, 9.976, 15.828], [2.451, 2.957, 17.76], [6.292, 1.185, 15.826], [3.682, 10.298, 14.684], [3.769, 2.796, 19.868], [5.695, 11.094, 17.438]]}, "notes_on_the_results": {"known_limit": "Where our DFT code holds a lanthanide's 4f shell in the core, it uses pslibrary's PAW files with an added f projector. That projector was set by agreement with VASP, so a repeat in VASP isn't wholly independent. "}, "run_times": ["melt and quench of 2 cells with the learned potential PET-MAD, 64 runs (167 atoms): 2,065 to 4,726 s each on 4 vCPUs (AMD EPYC, Intel Xeon).", "r²SCAN relaxation in our DFT code, 127 runs (167 atoms): 105 to 1,175 s each on 16 vCPUs (AMD EPYC, Intel Xeon).", "HSE06 single point in our DFT code, 4 runs (167 atoms): 451 to 855 s each on 16 vCPUs (AMD EPYC)."]}